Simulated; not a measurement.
{"formula": "Mg2HgCdSe4", "space_group": "I-42m", "property": "point defect", "of": {"defect": "Cr on Mg's site"}, "method": {"name": "r²SCAN+rVV10 supercell at one k-point, searched from several starting structures in PBEsol, corrected for its size, and set against HSE06's band edges", "program": "VASP 6.6.1, with our DFT code for the band edges and the permittivity, and pydefect 0.10.1 for the correction", "known_error": "Twenty-nine levels of Ti to Cu, nearly all in tetrahedral semiconductors, were 0.2 eV from measured ones on average, but both in gaps of over 3.5 eV were 0.8 too high; formation energies were 0.5 eV off for Schottky and Frenkel pairs, nearly all in halides, and a like calculation of neutral oxygen vacancies was 0.8 eV off."}, "notes": ["Charges from +4 to −2 were calculated, in a supercell of 48 atoms whose images lie 11.3 Å apart. There, at one mean-value k-point, away from Γ, VASP relaxed 39 defect structures with PBEsol, and then, with r²SCAN+rVV10, the best at each charge that the defect held. A relaxation stops, often at its first step in the second functional, once it is predicted to gain under 4 meV more in the first or 8 meV in the second, and that gain is counted. One that runs out of steps may have up to 50 meV left. The size correction (after Kumagai and Oba) uses a static permittivity of 9.5 to 10.3 by axis.", "Only the nearest neighbours are listed, so longer bonds may be left out.", "The remaining notes are on the crystal's structure and ground state.", "The gap in r²SCAN+rVV10 is typically 20 to 30% too narrow, by our tests.", "With spin–orbit coupling a gap in r²SCAN+rVV10 is usually too narrow, so it needn't be nearer the real one than the gap without."], "caution": "Some of these results are doubtful; see the notes after them.", "values": {"host_band_gap_eV": 1.98, "stable_charges": [2, 1, 0], "transition_levels": [{"charges": "+2/+1", "above_valence_band_eV": 0.29, "below_conduction_band_eV": 1.69}, {"charges": "+1/0", "above_valence_band_eV": 0.98, "below_conduction_band_eV": 1.0}], "formation_energy_with_fermi_level_at_valence_band_top_eV": {"+3": 0.45, "+2": -0.06, "+1": 0.24, "0": 1.22, "-1": 3.42}, "formation_energy_with_fermi_level_in_mid_gap_eV": 1.22, "growth_for_these_energies": {"favours_the_defect": "most", "chemical_potentials_from_elements_at_0_K_eV": {"Cr": -1.42, "Mg": -2.44}, "in_equilibrium_with": ["the phases into which the crystal would decompose, in its place", "elemental Hg", "solid HgSe from the Materials Project", "solid MgSe from the Materials Project", "solid HgCr₂Se₄ from the Materials Project"]}, "unpaired_electrons": {"+2": 2, "+1": 3, "0": 4}, "capture_of_a_carrier": {"charge_before": 1, "captures": "electron", "zero_phonon_line_eV": 1.0, "relaxation_energy_eV": 0.38, "mean_phonon_energy_meV": 22, "huang_rhys_factor": 17.2, "classical_barrier_to_nonradiative_capture_eV": 0.26, "emission_peak_if_radiative_eV": 0.62, "emission_width_at_300_K_eV": 0.34}}, "structure": {"cell": {"a": 6.047, "c": 11.946}, "sites": [["Mg", "4d", 0, 0.5, 0.25], ["Hg", "2a", 0, 0, 0], ["Cd", "2b", 0, 0, 0.5], ["Se", "8i", 0.2481, 0.2481, 0.3686]], "relaxed_in": "r²SCAN+rVV10", "starting_structure": "a calculated one from the Alexandria database"}, "ground_state": {"method": "r²SCAN+rVV10", "program": "our DFT code", "energy_above_hull_meV_per_atom": 26, "magnetic_order": "none"}, "notes_on_the_results": {"notes": ["Aligned by the mean electrostatic potential, HSE06's valence-band top lies 0.29 eV below r²SCAN+rVV10's, and its conduction-band bottom 0.20 eV above r²SCAN+rVV10's, whose gap is 1.49 eV with the supercell's settings. These values leave out spin–orbit coupling, which narrows the ground state's gap by 0.11 eV. Unless it is said below, a deep level stays put while those edges move, so its depth changes by that edge's shift.", "No negative state was found to be stable in the gap (though the crossing (0/−1) lies only 0.22 eV inside the conduction band).", "At a charge of +2, with two unpaired electrons and 84% of the atoms' spin on one Cr, it has 4 Se at 2.36 Å, where Mg had 4 Se at 2.56 Å. At a charge of +1, with three unpaired electrons and 90% of the atoms' spin on one Cr, it has 4 Se at 2.45 Å, where Mg had 4 Se at 2.56 Å. At a charge of 0, with four unpaired electrons and 95% of the atoms' spin on one Cr, it has 4 Se at 2.52 Å, where Mg had 4 Se at 2.56 Å.", "These energies put the crystal 26 meV per atom above its competing phases of other formulas, which is within the functional's error, so it is taken as level with them, which narrows the chemical potentials' range or fixes them.", "At a charge of +1 the defect can capture an electron from the conduction-band bottom, which frees 1.00 eV. The atoms then move, by 4.7 amu^½ Å in mass-weighted distance, and give 0.38 eV to phonons, so the emission peaks at 0.62 eV. Of that relaxation, 0.12 eV is the correction for the cell's size, mostly for the ions' polarisation beyond it. The motion and its forces are only those within the cell. By the forces that set off that motion, the phonons' mean energy is 22 meV, and so the Huang–Rhys factor is 17. That makes the band 0.21 eV wide at half its height in the cold, and 0.34 eV at 300 K. The two states' parabolas cross 0.26 eV up, which is the classical barrier to capture without light. Any error in HSE06's gap passes into these energies. Stiff modes rule the phonons' mean energy, so the Huang–Rhys factor is a lower bound. This isn't the light of a transition within Cr's own d or f shells, which wasn't calculated. In our tests in GaN, this method's emission peaks were 0.15 to 0.9 eV too low.", "At a charge of +2 at least one starting structure didn't settle, or rearranged the whole cell, and is left out. Where Cr has a partly filled d or f shell, its levels are less sure, since r²SCAN misplaces such a shell. That near the valence-band top, and at so high a charge, (+2/+1) may not lie in the gap at all, given the error of the correction for the cell's size.", "These numbers aren't settled, and are only for information. With the Fermi level at the valence-band top, the formation energy came out at 8.82 eV at a charge of −2.", "With the Fermi level at the valence-band top, the formation energy is 1.62 eV at a charge of +4. By these runs that charge is never stable, and in a larger cell the defect may not keep it.", "With the Fermi level less than 0.03 eV above the valence-band top its energy is below zero, so it would form until it had pushed the Fermi level back."]}, "run_times": {"this_property": ["Our DFT code, r²SCAN single point, 2 runs (8 atoms): 9 s (75 k-points) and 14 s (200 k-points) on 4 vCPUs (AMD EPYC).", "Our DFT code, r²SCAN single point with band energies, 2 runs (8 atoms, 75 k-points): 8 s (bands at 3 k-points) and 26 s (bands at 49 k-points) on 4 vCPUs (AMD EPYC).", "Our DFT code, HSE06 single point with band energies (8 atoms, 75 k-points, bands at 1 k-point): 48 s on 16 vCPUs (AMD EPYC).", "Our DFT code, r²SCAN single point with band energies (8 atoms, 5×5×5 k-mesh, bands at 4 k-points): 7 s on 4 vCPUs (Intel Xeon 6975P-C).", "Our DFT code, r²SCAN DFPT Γ-point phonons, permittivity and Born charges with their ground state (8 atoms, 75 k-points, 7×7×7 k-mesh for the density and further k-points of its own for the field's response): 2.9 min on 4 vCPUs (Intel Xeon Platinum 8488C).", "pydefect, finite-size charge corrections, 41 runs: 2 to 4 s each on 4 vCPUs, summing to 1.8 min.", "Its runs, timed or not, include those on the perfect crystal, and any on an element, but not those behind its hull of competing phases."]}}